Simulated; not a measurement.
{"formula": "Ca8Pt2Cu", "space_group": "Cm", "property": "electric field gradients and quadrupole couplings", "method": {"name": "r²SCAN", "program": "dft", "known_error": "These runs use's own PAW data, which differ from the ground state's."}, "notes": ["The gradients are for atoms at rest. Vzz is the tensor's principal value of largest size. A coupling is the size of eQVzz/h, for the isotope's tabulated quadrupole moment Q (Stone, IAEA, INDC(NDS)-0833, 2021). A site's number counts its element's sites in the structure's order.", "Spin–orbit coupling is left out, which can move the gradients at and beside Pt. In our tests it moved some heavy elements' by next to nothing, and Bi's in Bi₂Se₃ by over half.", "We haven't compared a gradient at Pt with measurement, so the known error doesn't cover it."], "caution": "Some of these results are doubtful; see the notes after them.", "values": {"sites": {"Ca1": {"Vzz_1e21_V_per_m2": 2.05, "asymmetry": 0.56, "isotope": "43Ca", "quadrupole_coupling_size_MHz": 2.03, "highest_NQR_line_MHz": 0.42}, "Ca2": {"Vzz_1e21_V_per_m2": 2.82, "asymmetry": 0.14, "isotope": "43Ca", "quadrupole_coupling_size_MHz": 2.78, "highest_NQR_line_MHz": 0.595}, "Ca3": {"Vzz_1e21_V_per_m2": -2.76, "asymmetry": 0.7, "isotope": "43Ca", "quadrupole_coupling_size_MHz": 2.72, "highest_NQR_line_MHz": 0.554}, "Ca4": {"Vzz_1e21_V_per_m2": -1.82, "asymmetry": 0.64, "isotope": "43Ca", "quadrupole_coupling_size_MHz": 1.79, "highest_NQR_line_MHz": 0.368}, "Ca5": {"Vzz_1e21_V_per_m2": 3.11, "asymmetry": 0.39, "isotope": "43Ca", "quadrupole_coupling_size_MHz": 3.07, "highest_NQR_line_MHz": 0.648}, "Pt": {"Vzz_1e21_V_per_m2": -14.2, "asymmetry": 0.2, "Vzz_axis": "at 79° to its shortest bond (to Ca)"}, "Cu": {"Vzz_1e21_V_per_m2": 1.83, "asymmetry": 0.88, "isotope": "63Cu", "quadrupole_coupling_size_MHz": 9.72, "highest_NQR_line_MHz": 5.45}}}, "structure": {"cell": {"a": 8.881, "b": 12.984, "c": 6.047, "beta": 105.56}, "sites": [["Ca", "2a", 0, 0, 0], ["Ca", "2a", 0.2608, 0, 0.6002], ["Ca", "4b", 0.1264, 0.2724, 0.7948], ["Ca", "4b", 0.3303, 0.3663, 0.3819], ["Ca", "4b", 0.4272, 0.1345, 0.1955], ["Pt", "4b", 0.1316, 0.1861, 0.3017], ["Cu", "2a", 0.6304, 0, 0.9644]], "relaxed_in": "r²SCAN", "starting_structure": "a calculated one from the Alexandria database"}, "ground_state": {"method": "r²SCAN", "program": "dft", "energy_above_hull_meV_per_atom": 86, "magnetic_order": "none"}, "notes_on_the_results": {"notes": ["By Löwdin's projections in the DFT code, Pt's d orbitals hold 9.20 electrons, and dxy + dx²−y² − (dxz + dyz)/2 − dz² is −0.02, with z along the axis of Vzz. These counts move charge from anions to cations, so they compare only between sites with like neighbours, and to about 0.03 electron. A positive imbalance makes Vzz more positive, but uneven p orbitals, which aren't counted, often outweigh it.", "The gradient at Pt is what is left of large parts that cancel.", "At Ca1, Ca2, Ca3, Ca4, Ca5 and Cu, a coarser mesh of k-points may change the gradient by up to a quarter, or by 0.04 × 10²¹ V/m² where it is small.", "Where the asymmetry is near 1, Vzz's sign and axis say little."]}, "run_times": {"this_property": ["r²SCAN single point with electric field gradients (11 atoms, 640 k-points): 3.0 min on 4 vCPUs (Intel Xeon).", "r²SCAN single point with electric field gradients on a coarser k-mesh as a check (11 atoms, 288 k-points): 2.0 min on 4 vCPUs (Intel Xeon).", "r²SCAN single point (11 atoms, 288 k-points): 55 s on 16 vCPUs (Intel Xeon).", "Together these used 34 vCPU-minutes."]}}